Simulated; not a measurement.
{"film": "amorphous In–Ga–Zn oxide (In:Ga:Zn = 1:2:1)", "defect": "an oxygen vacancy", "method": "Plane-wave PAW DFT in VASP 6.6.1, with the potentials In_d, Ga_d_GW, Zn, O and H, at 450 eV, in a periodic amorphous cell of about 72 metal atoms, made self-consistent at the one k-point (¼, ¼, ¼). Each run begins with a rough one in PBEsol, which in a charged cell gives a BRMIX warning, as it starts from neutral atoms. Every run is a single point at a structure that r²SCAN relaxed in our DFT code, in a cell that a learned potential had quenched. A defect's structure is a minimum from a search about one site. It needn't be the lowest there, nor its charge the stable one. The cell has one defect for about 100 O, and a uniform background cancels any charge. Its O are matched to the perfect film's by the least movement, which also names any vacant site, and a distance from the defect is from the nearest of that site and its H. r²SCAN and LAK are meta-GGAs, and HSE06 is a screened hybrid. A quadrupole coupling, as NMR sees it, is C_Q = eQV_zz/h, where V_zz is the largest principal value in size of the electric field gradient at the nucleus, with the atoms at rest and no spin. η is that tensor's asymmetry, from 0 to 1, and near 1 the sign of C_Q means little. Q is 2.85783 for ²H, −25.58 for ¹⁷O, 772 for ¹¹⁵In, 107 for ⁷¹Ga and 122 for ⁶⁷Zn, in mb (Pyykkö, Mol. Phys. 116, 1328, 2018), the last good to 8%. The cores are frozen, so their polarisation is left out. The atoms described are any H, any hydroxyl's O, the nearest metal to any H on metal and, where electrons are trapped, the nearby metal or pair of metals whose spheres gain most s electrons in r²SCAN. Beside an H, those must also match the metals that hold the electrons in our DFT code. If that leaves no O or no metal, the most changed one is added, which is that within 4 Å whose 1s level the defect moves most, up or down. In, Ga and Zn count as bonded to O within 2.65, 2.35 and 2.5 Å, and to H within 2.45, 2.2 and 2.25, and H to O within 1.3.", "film's_making": "The film is modelled by 8 cubic, periodic and stoichiometric cells of 171 atoms, with no surface and no hydrogen of their own. A learned potential cooled each from a melt, at 10 K/ps from 1,900 to 700 K, at no pressure. r²SCAN relaxed the cells to zero pressure, though a cube keeps a shear stress of about 1 GPa, and aged them: it put a vacancy (neutral, and +2) or a proton at each O, or a hydride beside each metal atom, relaxed, undid that and relaxed again, and kept any form that was over 0.04 eV lower with no O–O or metal–metal bond. A wider search can still find lower ones. A sputtered or ALD film isn't made so, and its structure may differ.", "known_errors": "Against PySCF's r²SCAN with all electrons in 11 small molecules, the gradients at In, Ga and Zn were on average 10 to 12% too small with the usual potentials, and 2 to 4% with semicore ones, which free the next s and p shells. With either they were about 4% too small at O, and 3% too large at H. In four cells of amorphous InGaZnO₄, semicore potentials raised In's by 10%, Ga's by 9% and Zn's by 4%. No value here is corrected for that. In five defects' cells with the usual potentials, a cutoff of 600 eV or four k-points moved an element's in r²SCAN by under 1% on average. No larger cell was tried, and no second code has repeated a film.", "lab_check": "Against seven measured couplings of Zn, Ga and O in crystalline oxides and hydroxides, r²SCAN's median miss was 20%, which misses our bar of 15%, LAK's 20% and HSE06's 18%. r²SCAN's were 20 to 26% too small at three Ga, 43% at the one Zn, and up to 17% too large at three O. With semicore potentials, which we tried afterwards, its median miss was 18%. We found none at In or H, or in a film.", "series": "Quadrupole couplings: oxygen vacancies in amorphous In–Ga–Zn oxide (In:Ga:Zn = 1:2:1)", "cell": {"name": "cell 5, site 161", "atoms_with_no_defect": "In18 Ga36 Zn18 O99", "side_Å": 13.03, "film's_density_g/cm³": 5.66}, "charge": "+2", "metals_about_the_vacant_site_in_the_perfect_film": "InGaZn", "atoms_within_4_Å_of_the_defect_or_described_below,_by_their_numbers_in_this_cell,_xyz_in_Å": "the vacant site: 0.00 0.00 0.00; In 16: 1.47 0.64 -1.34; O 144: 2.11 0.69 0.59; Zn 65: 1.22 -0.24 1.94; Ga 31: -2.26 1.30 0.15; O 88: -0.46 -0.79 2.52; O 153: -2.56 -0.04 -0.97; O 77: -1.28 2.78 -0.37; O 112: 0.33 1.81 -2.50; O 149: -1.91 1.74 1.93; O 109: 1.87 -0.66 -3.00; O 110: 2.34 -1.90 2.00; Ga 27: -1.86 -1.93 2.51; O 82: -1.50 -3.27 1.34; Ga 51: -0.81 3.19 -2.12", "about_this_form": ["The perfect film here is a lower form of the cell, to which the search for this defect led."], "nuclei": [{"nucleus": "¹⁷O of atom 110", "is": "the most changed O within 4 Å", "neighbours_(and_how_many_O_each_metal_has)": "Ga at 1.79 Å (3 O), Ga at 1.87 Å (4 O), Zn at 2.01 Å (4 O)", "from_the_defect_Å": 3.62, "in_the_perfect_film": "Ga at 1.81 Å (4 O), Ga at 1.85 Å (4 O), Zn at 1.98 Å (4 O)", "moved_from_there_Å": 0.22, "in_the_perfect_film_in_r²SCAN": {"C_Q_MHz": 4.97, "η": 0.97}, "C_Q_MHz": {"r²SCAN": 5.58, "LAK": 5.13, "HSE06": 5.79}, "η": {"r²SCAN": 0.77, "LAK": 0.83, "HSE06": 0.76}}, {"nucleus": "⁷¹Ga of atom 31", "is": "the most changed metal within 4 Å", "neighbours": "O at 1.78, 1.85, 1.86 and 2.10 Å; nearest metal Zn at 2.91 Å", "from_the_defect_Å": 2.61, "in_the_perfect_film": "O at 1.83, 1.83, 1.88 and 1.90 Å; nearest metal Zn at 3.07 Å", "moved_from_there_Å": 0.8, "in_the_perfect_film_in_r²SCAN": {"C_Q_MHz": 16.9, "η": 0.24}, "C_Q_MHz": {"r²SCAN": 36.6, "LAK": 36.8, "HSE06": 38.2}, "η": {"r²SCAN": 0.96, "LAK": 0.96, "HSE06": 0.98}}], "other_atoms_within_4_Å": {"columns": "the atom (and its neighbours), its distance from the defect in Å, C_Q in MHz in the perfect film in r²SCAN, the same here in r²SCAN, LAK and HSE06, and η here in r²SCAN", "rows": ["In 16 (4 O, was 5 O) 2.09 -313 -337 -330 -363 0.94", "O 144 (InZn2, was InGaZn2) 2.30 4.06 6.54 6.04 6.77 0.53", "Zn 65 (4 O) 2.31 38.5 -36.7 -36.9 -38.5 0.98", "O 88 (InGaZn) 2.68 4.50 5.24 4.81 5.50 0.64", "O 153 (Ga2, was Ga2Zn) 2.73 -5.86 -6.75 -6.38 -6.98 0.20", "O 77 (InGa2) 3.08 5.05 4.93 4.52 5.19 0.47", "O 112 (InGaZn) 3.10 4.57 5.06 4.59 5.32 0.76", "O 149 (In3Ga) 3.22 -2.28 -3.44 -3.34 -3.48 0.35", "O 109 (InGaZn) 3.59 5.35 5.85 5.51 6.02 0.10", "Ga 27 (4 O) 3.68 13.1 16.1 16.1 16.7 0.66", "O 82 (Ga3) 3.84 4.94 5.19 4.84 5.31 0.41", "Ga 51 (4 O) 3.91 -13.3 -13.4 -13.4 -14.0 0.52"]}, "run_times": ["r²SCAN ground state, with core levels and field gradients, in VASP, 2 runs (170 to 171 atoms): 660 to 909 s each on 16 vCPUs (AMD EPYC).", "LAK ground state, with core levels and field gradients, in VASP (170 atoms): 859 s on 16 vCPUs (AMD EPYC).", "HSE06 ground state, with core levels and field gradients, in VASP (170 atoms): 3,746 s on 16 vCPUs (Intel Xeon)."]}